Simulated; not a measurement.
{"formula": "ZnCr2Se4", "space_group": "Fd-3m", "property": "relaxed structure and ground state", "method": {"name": "SCAN", "program": "VASP 6.6.1", "in_general": "The crystal is relaxed with density functional theory in VASP, a plane-wave PAW code, using SCAN, a meta-GGA functional, with spin. DFT starts from a learned potential's guess (PET-MAD or PET-OMat) where that lies near the starting structure, and from the starting structure too where the guess goes far. A few collinear magnetic orders are tried wherever a moment survives, and the relaxation keeps the starting symmetry unless such an order lowers it. All this is at 0 K, for perfectly ordered crystals, without zero-point energy, spin–orbit coupling, a Hubbard U or long-range dispersion forces. VASP gives the energies, forces and stresses, and our own optimiser moves the atoms and the cell, with the stress corrected for the finite cutoff."}, "structure": {"origin_choice": 2, "cell": {"a": 10.508}, "sites": [["Zn", "8a", 0.125, 0.125, 0.125], ["Cr", "16d", 0.5, 0.5, 0.5], ["Se", "32e", 0.2594, 0.2594, 0.2594]], "relaxed_in": "SCAN", "starting_structure": "a calculated one from the Materials Project", "before_relaxation": {"space_group": "Fd-3m", "origin_choice": 2, "cell": {"a": 10.542}, "sites": [["Zn", "8a", 0.125, 0.125, 0.125], ["Cr", "16d", 0.5, 0.5, 0.5], ["Se", "32e", 0.2596, 0.2596, 0.2596]]}}, "values": {"volume_Å3_per_atom": 20.72, "density_g_per_cm3": 5.56, "formation_energy_eV_per_atom": -0.836, "band_gap_eV": 0.59, "least_direct_gap_eV": 0.68, "magnetic_order": "ferromagnetic", "net_spin_moment_μB_per_formula_unit": 6.0, "largest_atomic_spin_moment_μB": 2.84}, "notes_on_the_results": {"notes": ["Relaxed ZnCr₂Se₄: space group Fd-3m, 14 atoms in the primitive cell, 20.72 Å³ per atom, 5.56 g/cm³", "Neighbours: Zn has 4 Se at 2.45 Å [ZnSe₄ tetrahedron]. Cr has 6 Se at 2.53 Å [CrSe₆ octahedron, angles 85 to 95°]. Se has 1 Zn at 2.45 Å and 3 Cr at 2.53 Å. The shortest Cr–Cr distance is 3.72 Å.", "Formation energy: −0.836 eV per atom, from hcp Zn (space group P6_3/mmc), antiferromagnetic bcc Cr (space group Im-3m) and trigonal Se (space group P3_121).", "Magnetism: ferromagnetic, with a net moment of 6.00 μB per formula unit (μ₀M = 0.482 T). The moments within atomic spheres, whose radii are about 0.4 of each atom's shortest bond and so grow with it, are Cr 2.84, Se −0.06 μB.", "This is the lowest state found from six collinear starts. On the structure relaxed from parallel spins, rougher runs with fewer k-points give the states these energies in meV per Cr, by the share of Cr–Cr pairs that are opposed: parallel, 0; 1/4 at 3.72 Å and half at 6.44 Å, +8.4; 1/3 at 3.72 Å and 2/3 at 6.44 Å, +10.5; 2/3 at 3.72 Å and 1/3 at 6.44 Å, +29. With each relaxed and with the full k-points, the best other state lies 7.3 meV per Cr higher. The gap depends on that small lead: on the k-points of the final runs in SCAN, the opposed order at +7.3 meV per Cr has a gap about 0.6 eV wider than this one's. The list leaves out further states, from +34 up.", "Band gap (SCAN): 0.59 eV, from the top of the valence bands at Γ in the majority spin to the bottom of the conduction bands at Γ in the other. The least direct gap within one spin is 0.68 eV, at Γ."]}, "run_times": {"this_calculation": ["VASP, SCAN single point, 5 runs (14 atoms, light settings): from 4.3 min (3×3×3 k-mesh) to 7.2 min (4×4×4 k-mesh, spin-polarised) on 4 vCPUs (AMD EPYC), summing to 27 min.", "VASP, SCAN single point, 5 runs (spin-polarised): from 5.8 min (14 atoms, 4×4×4 k-mesh) to 30 min (28 atoms, 32 k-points, light settings) on 16 vCPUs, summing to 93 min.", "The learned potential PET-OMat, finite-difference Hessian to precondition DFT's relaxation, 2 runs: 10 s (14 atoms) and 10 s (28 atoms) on 4 vCPUs.", "VASP, SCAN relaxation, 2 runs (spin-polarised, 3 steps): 13 min (14 atoms, 4×4×4 k-mesh) and 44 min (28 atoms, 16 k-points) on 16 vCPUs (AMD EPYC).", "VASP, SCAN single point with band energies (14 atoms, 4×4×4 k-mesh, bands at 34 k-points, spin-polarised): 13 min on 16 vCPUs (AMD EPYC).", "Together these used 45 vCPU-hours."]}}